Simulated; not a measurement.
{"material": "Pnnm Ti₂Se(100) on P2₁3 RhSi(110)", "family": "joints between two conductors", "design": {"substrate": "RhSi", "film": "Ti2Se", "fit": 1}, "method": "One abrupt interface between two stoichiometric slabs in vacuum, at 0 K, with the film strained to the substrate. Indices are on the axes of each space group's standard setting. Each crystal was relaxed beforehand in r²SCAN+rVV10 in VASP. The learned potential PET-MAD ranked its faces and endings, and with D3 chose the arrangement, and but for magnetic metals and some other magnets set the film's thinning and inner displacements and each slab's far face, which DFT holds as they are. r²SCAN+rVV10 in our DFT code (PAW, 480 eV, dipole correction) relaxed up to 6 Å on each side of the interface, and the same atoms of each slab alone, for up to three pairs of endings. The values are those of the pair with the highest work of separation less the cost of its two cuts, which is the potential's less what the bare slabs gain in DFT.", "check_against_measurements": {"summary": "The works were compared with published values for 30 pairs. The 6 pairs of solid elements, whose values rest on estimated surface energies, were 0.27 J/m² off (root mean square), but the 24 of a metal on a carbide, nitride or boride, mostly measured as liquid drops and then raised by 28% (the median by which the solid metals' calculated surface energies exceed their liquids' measured surface tensions), were 1.3 J/m² too high on average, and their differences hardly beat predicting none (1.15 against 1.26 J/m²). The work functions of 41 faces, nearly all of elements, were 0.31 eV off, and 0.11 eV too low on average. Works between other compounds, and the distance, are unchecked. About a fifth of the library was added after this comparison: most of its magnets, ordered alloys and semimetals, every crystal of over 24 atoms, and those with Pr, Nd or a noble gas.", "properties": {"work of separation": {"bar": "missed, with an error in a change of 1.18 J/m², against a bar of 0.45 and 1.44 for predicting no change", "least_change_taken_as_resolved": "1.45 J/m²"}, "contact potential": {"bar": "missed, with an error in a change of 0.41 eV, against a bar of 0.30 and 0.82 for predicting no change", "least_change_taken_as_resolved": "0.45 eV"}}}, "warnings": ["Only those faces of Ti₂Se that have small cells were tried, so it may have one of lower energy.", "Nothing tests how far the two crystals would react in time, or whether this interface could be grown. Other faces, endings or oxygen contents can give very different values."], "caution": "Some of these results are doubtful; see the notes after them.", "substrate": {"formula": "RhSi", "space_group": "P2_13", "lattice_lengths_A": [4.678, 4.678, 4.678], "face": "(110)", "cells_in_the_ending": 1, "outer_planes_before_relaxing": "Si, RhSi at 0.6 Å, Rh at 1.2 Å, Rh at 1.6 Å", "on_the_relaxed_bare_face": "each element's outermost atom lies at a depth of 0.0 Å for Si and 0.5 Å for Rh", "bare_work_function_eV": 5.11}, "film": {"formula": "Ti2Se", "space_group": "Pnnm", "lattice_lengths_A": [11.706, 14.487, 3.431], "face": "(100)", "cells_in_the_ending": 1, "outer_planes_before_relaxing": "TiSe, Ti at 0.5 Å, Ti₂ at 1.0 Å, TiSe at 1.3 Å", "on_the_relaxed_bare_face": "each element's outermost atom lies at a depth of 0.0 Å for Se and 0.3 Å for Ti", "note": "The lattice lengths are the unstrained crystal's, and the bare levels the strained film's.", "bare_work_function_eV": 3.87}, "fit": "2 cells of Ti₂Se(100) on 3 of RhSi(110), with [001] along [1-10], in 92.8 Å² and 168 atoms; the film is strained by −3.1% and −3.6% in the plane and +2.7% along its normal", "values": {"work_of_separation_J_per_m2": 3.17, "shortest_distance_across_A": 2.41, "contact_potential_eV": -1.24}, "standard_errors": {}, "definitions": {"work_of_separation_J_per_m2": "The energy to part the interface into two relaxed slabs, with the film still strained.", "shortest_distance_across_A": "The shortest distance between an atom of the substrate and one of the film.", "contact_potential_eV": "The film's work function less the substrate's, on the bare faces that join."}, "search": ["the learned potential PET-MAD, with D3's dispersion, relaxed 96 placings of 3 pairs of endings, and has a work of separation of 3.58 J/m² for this one", "RhSi ends, before relaxing and in one cell of its face, in Si, RhSi at 0.6 Å, Rh at 1.2 Å, Rh at 1.6 Å", "Ti₂Se ends, before relaxing and in one cell of its face, in TiSe, Ti at 0.5 Å, Ti₂ at 1.0 Å, TiSe at 1.3 Å"], "other_endings": [], "bonding": "shortest distance across 2.41 Å (Se–Rh, the film's atom first); contacts within 1.17 times their covalent radii and 0.7 Å of both atoms' shortest: Se–Rh 2.2 per nm² at 2.41–2.45 Å, Ti–Rh 12.9 per nm² at 2.45–3.15 Å, Ti–Si 23.7 per nm² at 2.46–3.07 Å, Se–Si 1.1 per nm² at 2.59 Å", "structure": {"cell_A": [[0.0, 6.615, 0.0], [-14.033, 0.0, 0.0], [0.0, 0.0, 38.4]], "symbols": "Si Rh Si Rh Rh Rh Si Si Si Rh Si Rh Rh Rh Si Si Si Rh Si Rh Rh Rh Si Si Si Rh Si Rh Rh Rh Si Si Si Rh Si Rh Rh Rh Si Si Si Rh Si Rh Rh Rh Si Si Si Rh Si Rh Rh Rh Si Si Si Rh Si Rh Rh Rh Si Si Si Rh Si Rh Rh Rh Si Si Si Rh Si Rh Rh Rh Si Si Si Rh Si Rh Rh Rh Si Si Si Rh Si Rh Rh Rh Si Si Se Se Ti Se Ti Ti Ti Ti Se Ti Ti Se Ti Ti Ti Ti Se Ti Se Se Ti Se Ti Ti Ti Ti Se Ti Ti Se Ti Ti Ti Ti Se Ti Se Se Ti Se Ti Ti Ti Ti Se Ti Ti Se Ti Ti Ti Ti Se Ti Se Se Ti Se Ti Ti Ti Ti Se Ti Ti Se Ti Ti Ti Ti Se Ti", "substrate_atoms": 96, "positions_from_the_learned_potential_A": [[-6.55, 6.53, 6.86], [-8.87, 5.92, 7.39], [-7.54, 3.9, 7.47], [-5.25, 3.37, 8.08], [-7.51, 1.65, 8.26], [-6.59, 5.67, 9.08], [-5.12, 1.1, 8.8], [-8.96, 4.98, 9.6], [-6.61, 3.29, 10.02], [-8.89, 2.64, 10.64], [-7.47, 0.62, 10.63], [-5.14, 6.61, 11.29], [-7.48, 4.95, 11.66], [-6.56, 2.29, 12.27], [-5.11, 4.35, 12.27], [-8.92, 1.65, 12.87], [-6.59, 0.0, 13.31], [-8.9, 5.97, 13.92], [-7.45, 3.92, 13.92], [-5.13, 3.31, 14.59], [-7.49, 1.66, 14.91], [-6.55, 5.65, 15.57], [-5.1, 1.04, 15.62], [-8.96, 4.97, 16.16], [-6.62, 3.35, 16.5], [-9.01, 2.69, 17.09], [-7.56, 0.55, 17.25], [-5.16, 6.6, 17.94], [-7.52, 4.93, 18.14], [-6.7, 2.31, 18.54], [-5.07, 4.69, 19.33], [-11.59, 0.06, 19.65], [-1.87, 6.53, 6.86], [-4.19, 5.92, 7.39], [-2.87, 3.9, 7.47], [-0.57, 3.37, 8.08], [-2.83, 1.65, 8.26], [-1.91, 5.67, 9.08], [-0.44, 1.1, 8.8], [-4.28, 4.98, 9.6], [-1.93, 3.29, 10.02], [-4.21, 2.64, 10.64], [-2.79, 0.62, 10.63], [-0.46, 6.61, 11.29], [-2.8, 4.95, 11.66], [-1.89, 2.29, 12.27], [-0.43, 4.35, 12.27], [-4.25, 1.65, 12.87], [-1.91, 0.0, 13.31], [-4.22, 5.97, 13.92], [-2.77, 3.92, 13.92], [-0.48, 3.32, 14.55], [-2.81, 1.67, 14.9], [-1.86, 5.66, 15.6], [-0.46, 1.04, 15.53], [-4.28, 4.96, 16.2], [-1.92, 3.3, 16.56], [-4.17, 2.54, 17.29], [-2.76, 0.58, 17.34], [-0.54, 6.6, 18.06], [-2.91, 4.9, 18.14], [-1.67, 2.43, 18.72], [-0.4, 4.47, 19.09], [-4.8, 1.71, 19.61], [-11.23, 6.53, 6.86], [-13.55, 5.92, 7.39], [-12.22, 3.9, 7.47], [-9.93, 3.37, 8.08], [-12.19, 1.65, 8.26], [-11.26, 5.67, 9.08], [-9.8, 1.1, 8.8], [-13.63, 4.98, 9.6], [-11.29, 3.29, 10.02], [-13.56, 2.64, 10.64], [-12.15, 0.62, 10.63], [-9.82, 6.61, 11.29], [-12.16, 4.95, 11.66], [-11.24, 2.29, 12.27], [-9.79, 4.35, 12.27], [-13.6, 1.65, 12.87], [-11.26, 0.0, 13.31], [-13.58, 5.97, 13.92], [-12.12, 3.92, 13.92], [-9.82, 3.31, 14.5], [-12.15, 1.66, 14.85], [-11.25, 5.61, 15.53], [-9.8, 1.04, 15.55], [-13.67, 4.98, 16.19], [-11.27, 3.31, 16.57], [-13.48, 2.53, 17.08], [-12.13, 0.59, 17.18], [-9.88, 6.57, 17.85], [-12.28, 4.96, 18.12], [-11.27, 2.39, 18.96], [-9.95, 4.31, 18.73], [-13.53, 1.77, 19.36], [-12.1, 6.54, 31.54], [-4.91, 4.89, 31.2], [-10.48, 4.89, 30.56], [-1.39, 6.54, 30.86], [-13.57, 4.89, 30.14], [-7.18, 4.89, 29.78], [-2.77, 4.89, 29.52], [-5.09, 6.54, 29.39], [-9.05, 6.54, 29.38], [-11.68, 6.54, 28.81], [-0.69, 6.54, 28.2], [-3.25, 6.54, 27.66], [-7.26, 6.54, 27.48], [-9.54, 4.88, 27.43], [-5.12, 4.89, 27.09], [-12.9, 4.89, 26.8], [-11.06, 6.54, 26.24], [-2.03, 4.89, 26.23], [-7.36, 4.89, 25.6], [-0.31, 6.54, 25.48], [-9.05, 6.52, 24.77], [-4.05, 4.88, 24.78], [-5.87, 6.55, 24.28], [-12.12, 6.52, 23.88], [-2.47, 6.55, 23.72], [-0.19, 4.9, 23.59], [-10.32, 4.89, 23.24], [-7.65, 4.92, 22.97], [-4.62, 4.95, 22.2], [-2.05, 4.97, 21.84], [-12.08, 4.62, 21.07], [-9.73, 6.55, 21.4], [-0.15, 6.48, 21.06], [-6.35, 6.6, 20.84], [-8.17, 4.9, 20.46], [-3.14, 6.54, 20.15], [-12.1, 3.23, 31.54], [-4.91, 1.58, 31.2], [-10.48, 1.58, 30.56], [-1.39, 3.23, 30.86], [-13.57, 1.58, 30.14], [-7.18, 1.58, 29.78], [-2.77, 1.58, 29.52], [-5.09, 3.23, 29.39], [-9.05, 3.23, 29.38], [-11.68, 3.23, 28.81], [-0.69, 3.23, 28.2], [-3.25, 3.23, 27.66], [-7.26, 3.23, 27.48], [-9.54, 1.58, 27.43], [-5.12, 1.58, 27.09], [-12.9, 1.58, 26.8], [-11.06, 3.23, 26.24], [-2.03, 1.58, 26.23], [-7.38, 1.58, 25.58], [-0.31, 3.23, 25.47], [-9.06, 3.25, 24.77], [-4.05, 1.6, 24.79], [-5.88, 3.24, 24.27], [-12.12, 3.24, 23.85], [-2.47, 3.24, 23.68], [-0.2, 1.55, 23.59], [-10.27, 1.57, 23.31], [-7.65, 1.57, 22.91], [-4.58, 1.56, 22.21], [-2.04, 1.53, 21.79], [-12.13, 1.61, 21.52], [-9.73, 3.22, 21.45], [-0.3, 3.22, 21.38], [-6.38, 3.24, 21.09], [-8.22, 1.62, 20.35], [-3.18, 3.37, 20.4]], "relaxed_positions_A": [[-6.55, 6.53, 6.86], [-8.87, 5.92, 7.39], [-7.54, 3.9, 7.47], [-5.25, 3.37, 8.08], [-7.51, 1.65, 8.26], [-6.59, 5.67, 9.08], [-5.12, 1.1, 8.8], [-8.96, 4.98, 9.6], [-6.61, 3.29, 10.02], [-8.89, 2.64, 10.64], [-7.47, 0.62, 10.63], [-5.14, 6.61, 11.29], [-7.48, 4.95, 11.66], [-6.56, 2.29, 12.27], [-5.11, 4.35, 12.27], [-8.92, 1.65, 12.87], [-6.59, 0.0, 13.31], [-8.9, 5.97, 13.92], [-7.45, 3.92, 13.92], [-5.13, 3.31, 14.58], [-7.48, 1.65, 14.91], [-6.53, 5.63, 15.6], [-5.1, 1.05, 15.62], [-8.93, 4.96, 16.17], [-6.62, 3.33, 16.53], [-8.98, 2.7, 17.09], [-7.52, 0.52, 17.28], [-5.12, 6.6, 17.98], [-7.48, 4.91, 18.23], [-6.67, 2.27, 18.57], [-5.06, 4.72, 19.38], [-11.57, 0.08, 19.68], [-1.87, 6.53, 6.86], [-4.19, 5.92, 7.39], [-2.87, 3.9, 7.47], [-0.57, 3.37, 8.08], [-2.83, 1.65, 8.26], [-1.91, 5.67, 9.08], [-0.44, 1.1, 8.8], [-4.28, 4.98, 9.6], [-1.93, 3.29, 10.02], [-4.21, 2.64, 10.64], [-2.79, 0.62, 10.63], [-0.46, 6.61, 11.29], [-2.8, 4.95, 11.66], [-1.89, 2.29, 12.27], [-0.43, 4.35, 12.27], [-4.25, 1.65, 12.87], [-1.91, 0.0, 13.31], [-4.22, 5.97, 13.92], [-2.77, 3.92, 13.92], [-0.47, 3.32, 14.55], [-2.81, 1.66, 14.92], [-1.87, 5.65, 15.62], [-0.45, 1.05, 15.55], [-4.26, 4.94, 16.21], [-1.91, 3.29, 16.59], [-4.16, 2.53, 17.29], [-2.75, 0.57, 17.35], [-0.51, 6.6, 18.06], [-2.92, 4.88, 18.18], [-1.68, 2.41, 18.78], [-0.39, 4.45, 19.1], [-4.77, 1.71, 19.65], [-11.23, 6.53, 6.86], [-13.55, 5.92, 7.39], [-12.22, 3.9, 7.47], [-9.93, 3.37, 8.08], [-12.19, 1.65, 8.26], [-11.26, 5.67, 9.08], [-9.8, 1.1, 8.8], [-13.63, 4.98, 9.6], [-11.29, 3.29, 10.02], [-13.56, 2.64, 10.64], [-12.15, 0.62, 10.63], [-9.82, 6.61, 11.29], [-12.16, 4.95, 11.66], [-11.24, 2.29, 12.27], [-9.79, 4.35, 12.27], [-13.6, 1.65, 12.87], [-11.26, 0.0, 13.31], [-13.58, 5.97, 13.92], [-12.12, 3.92, 13.92], [-9.82, 3.31, 14.5], [-12.15, 1.65, 14.88], [-11.25, 5.61, 15.55], [-9.8, 1.04, 15.56], [-13.65, 4.98, 16.18], [-11.26, 3.3, 16.58], [-13.5, 2.58, 17.13], [-12.1, 0.61, 17.21], [-9.84, 6.52, 17.85], [-12.27, 4.98, 18.15], [-11.26, 2.39, 18.98], [-9.91, 4.28, 18.72], [-13.51, 1.79, 19.4], [-12.11, 6.57, 31.64], [-4.93, 4.91, 31.3], [-10.5, 4.91, 30.67], [-1.4, 6.57, 30.97], [-13.59, 4.91, 30.25], [-7.2, 4.91, 29.88], [-2.78, 4.91, 29.63], [-5.1, 6.57, 29.49], [-9.06, 6.57, 29.49], [-11.7, 6.56, 28.92], [-0.71, 6.56, 28.3], [-3.27, 6.57, 27.76], [-7.28, 6.56, 27.59], [-9.55, 4.91, 27.53], [-5.14, 4.91, 27.2], [-12.92, 4.91, 26.9], [-11.08, 6.56, 26.35], [-2.04, 4.91, 26.33], [-7.4, 4.91, 25.69], [-0.34, 6.56, 25.57], [-9.09, 6.55, 24.83], [-4.07, 4.91, 24.87], [-5.88, 6.57, 24.37], [-12.14, 6.55, 23.97], [-2.48, 6.58, 23.81], [-0.2, 4.93, 23.67], [-10.35, 4.92, 23.28], [-7.68, 4.94, 23.04], [-4.61, 4.98, 22.26], [-2.04, 4.99, 21.91], [-12.06, 4.6, 21.05], [-9.75, 6.6, 21.44], [-0.18, 6.53, 21.07], [-6.35, 6.62, 20.87], [-8.18, 4.92, 20.53], [-3.11, 6.57, 20.21], [-12.11, 3.26, 31.64], [-4.93, 1.6, 31.3], [-10.5, 1.6, 30.67], [-1.4, 3.26, 30.97], [-13.59, 1.61, 30.25], [-7.2, 1.61, 29.88], [-2.78, 1.6, 29.63], [-5.1, 3.26, 29.49], [-9.06, 3.26, 29.49], [-11.7, 3.26, 28.92], [-0.71, 3.26, 28.3], [-3.27, 3.26, 27.76], [-7.28, 3.26, 27.59], [-9.55, 1.6, 27.53], [-5.14, 1.61, 27.2], [-12.92, 1.6, 26.9], [-11.08, 3.26, 26.35], [-2.04, 1.61, 26.33], [-7.41, 1.61, 25.68], [-0.34, 3.26, 25.56], [-9.09, 3.27, 24.83], [-4.07, 1.62, 24.88], [-5.89, 3.26, 24.34], [-12.14, 3.26, 23.94], [-2.48, 3.27, 23.77], [-0.21, 1.58, 23.67], [-10.29, 1.59, 23.37], [-7.67, 1.59, 22.99], [-4.59, 1.57, 22.28], [-2.04, 1.56, 21.88], [-12.15, 1.64, 21.57], [-9.71, 3.23, 21.52], [-0.28, 3.24, 21.43], [-6.37, 3.25, 21.13], [-8.2, 1.65, 20.39], [-3.16, 3.38, 20.47]], "largest_force_eV_per_A": 0.022}, "notes_on_the_results": {"warnings": ["The joined cell has rearranged, moving an atom of Si in RhSi by 3.1 Å, and another search could end elsewhere."]}, "run_times": ["structure search with the learned potential PET-MAD and D3 (168 atoms): 754 s on 16 vCPUs (AMD EPYC).", "r²SCAN+rVV10 relaxation of a slab in our DFT code, 3 runs (72 to 168 atoms): 131 to 814 s each on 16 vCPUs (AMD EPYC, Intel Xeon).", "r²SCAN+rVV10 single point of a slab in our DFT code, 3 runs (72 to 168 atoms): 57 to 404 s each on 16 vCPUs (AMD EPYC, Intel Xeon)."]}